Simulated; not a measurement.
{"formula": "Sb4Te3", "space_group": "R-3m", "property": "Raman spectrum", "method": {"name": "harmonic modes at Γ, from force constants by displacements in r²SCAN+rVV10", "program": "The DFT code, with our own scripts for the modes and their symmetries", "known_error": "In our tests on 8 metals, half of 23 measured Raman lines were met within 2.1%, but three were 13 to 15% off."}, "notes": ["Only a few kinds of bond are examined in naming a mode's motion, so it may also stretch others.", "The lines' areas aren't calculated.", "The k-points can move a metal's low modes far: in our tests a denser mesh raised one by half in one metal, and made a large imaginary one real in another.", "The values leave out spin–orbit coupling.", "The remaining notes are on the crystal's structure and ground state.", "The ground state's two gaps alone don't show whether spin–orbit coupling has inverted the bands."], "caution": "Some of these results are doubtful; see the notes after them.", "structure": {"cell": {"a": 4.304, "c": 42.137}, "sites": [["Sb", "6c", 0, 0, 0.1485], ["Sb", "6c", 0, 0, 0.2868], ["Te", "3a", 0, 0, 0], ["Te", "6c", 0, 0, 0.4201]], "relaxed_in": "r²SCAN+rVV10", "starting_structure": "a calculated one from the Materials Cloud three-dimensional crystals database, as copied in the data set Massive Atomic Diversity"}, "values": {"lines_allowed_by_symmetry": 6, "strongest_line_cm-1": null, "strongest_line_percent_of_area": null, "strongest_line_efficiency_1e-9_per_cm_per_sr": null, "total_efficiency_1e-9_per_cm_per_sr": null, "lines": [{"frequency_cm-1": 46, "symmetry": "Eg", "kinetic_energy_and_motion": "Sb 55%, Te 45%"}, {"frequency_cm-1": 65, "symmetry": "A1g", "kinetic_energy_and_motion": "Te 65%, Sb 35%"}, {"frequency_cm-1": 104, "symmetry": "Eg", "kinetic_energy_and_motion": "Te 55%, Sb 45%; stretches Sb–Te"}, {"frequency_cm-1": 151, "symmetry": "Eg", "kinetic_energy_and_motion": "Sb 100%; stretches Sb–Sb"}, {"frequency_cm-1": 165, "symmetry": "A1g", "kinetic_energy_and_motion": "Sb 67%, Te 33%; stretches Sb–Te"}, {"frequency_cm-1": 178, "symmetry": "A1g", "kinetic_energy_and_motion": "Sb 98%; stretches Sb–Sb and Sb–Te"}], "optical_modes_by_where_symmetry_allows_them": {"Raman": "3A1g + 3Eg", "infrared": "3A2u + 3Eu"}}, "ground_state": {"method": "r²SCAN+rVV10", "program": "dft", "energy_above_hull_meV_per_atom": 6, "magnetic_order": "none"}, "notes_on_the_results": {"notes": ["In r²SCAN+rVV10 the crystal has no gap, so any laser would be in resonance.", "A separate calculation of its harmonic spectrum, by frozen waves, found no imaginary mode at its own wavevectors.", "The remaining notes are on the crystal's structure and ground state.", "The ground state's bands, in r²SCAN+rVV10, touch or overlap only slightly, and that functional can close a real gap."]}, "run_times": {"this_property": ["r²SCAN+rVV10 finite-difference Γ-point phonons with their ground state (7 atoms, 432 k-points): 3.1 min on 16 vCPUs (AMD EPYC)."]}}